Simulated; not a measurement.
{"formula": "Cd2Sn2AsP3", "space_group": "C2", "property": "point defect", "of": {"defect": "interstitial H"}, "method": {"name": "r²SCAN+rVV10 supercell at one k-point, searched from several starting structures in PBEsol, corrected for its size, and set against HSE06's band edges", "program": "VASP 6.6.1, with our DFT code for the band edges and the permittivity, and pydefect 0.10.1 for the correction", "known_error": "Hydrogen's levels were 0.07 eV from measured ones on average in eight semiconductors; formation energies were 0.5 eV off for Schottky and Frenkel pairs, nearly all in halides, and a like calculation of neutral oxygen vacancies was 0.8 eV off."}, "notes": ["Charges from +1 to −1 were calculated, in a supercell of 48 atoms whose images lie 11.1 Å apart. There, at one mean-value k-point, away from Γ, VASP relaxed 13 defect structures with PBEsol, and then, with r²SCAN+rVV10, the best at each charge that the defect held. A relaxation stops, often at its first step in the second functional, once it is predicted to gain under 4 meV more in the first or 8 meV in the second, and that gain is counted. One that runs out of steps may have up to 50 meV left. The size correction (after Kumagai and Oba) uses a static permittivity of 13.9 to 14.3 by axis.", "H₂ is taken as no richer than at 1000 K and 1 bar, and all else is at 0 K.", "Only its likeliest places were calculated, so a lower one may have been missed. Only the nearest neighbours are listed, so longer bonds may be left out."], "caution": "The crystal's structure or ground state is in some doubt; see the notes after the results.", "structure": {"cell": {"a": 13.079, "b": 5.939, "c": 5.977, "beta": 116.97}, "sites": [["Cd", "4c", 0.1297, 0, 0.8697], ["Sn", "4c", 0.1256, 0.511, 0.3785], ["As", "2a", 0, 0.2561, 0], ["P", "2b", 0, 0.751, 0.5], ["P", "4c", 0.2505, 0.2596, 0.7409]], "relaxed_in": "r²SCAN+rVV10", "starting_structure": "a calculated one from the Open Quantum Materials Database"}, "values": {"host_band_gap_eV": 0.97, "stable_charges": [1, 0], "transition_levels": [{"charges": "+1/0", "above_valence_band_eV": 0.96, "below_conduction_band_eV": 0.01, "kind": "shallow donor"}], "formation_energy_with_fermi_level_at_valence_band_top_eV": {"+1": 0.69, "0": 1.65, "-1": 2.83}, "formation_energy_with_fermi_level_in_mid_gap_eV": 1.17, "growth_for_these_energies": {"favours_the_defect": "most", "chemical_potentials_from_elements_at_0_K_eV": {"H": -0.71}, "in_equilibrium_with": ["H₂ gas at 1000 K and 1 bar"]}}, "ground_state": {"method": "r²SCAN+rVV10", "program": "our DFT code", "energy_above_hull_meV_per_atom": 2, "magnetic_order": "none"}, "notes_on_the_results": {"notes": ["Aligned by the mean electrostatic potential, HSE06's valence-band top lies 0.22 eV below r²SCAN+rVV10's, and its conduction-band bottom 0.16 eV above r²SCAN+rVV10's, whose gap is 0.59 eV with the supercell's settings. These values leave out spin–orbit coupling, which narrows the ground state's gap by 0.02 eV. Unless it is said below, a deep level stays put while those edges move, so its depth changes by that edge's shift.", "The level (+1/0) is shallow: no deeper state of its electron was found by a search that began in PBEsol, and a hydrogen-like model with a calculated band mass of 0.082 free-electron masses binds it by under 0.01 eV. No negative state was found to be stable in the gap (though the crossing (+1/−1) lies only 0.11 eV inside the conduction band).", "At a charge of +1, it has 1 P at 1.43 Å.", "At a charge of −1 it or the atoms near it can rearrange, but the best such structure that was found misses being stable by 0.22 eV where it comes nearest: it has 1 Sn at 1.79 Å.", "The remaining notes are on the crystal's structure and ground state.", "At its size, the gap in r²SCAN+rVV10 is typically 20 to 40% too narrow, by our tests, and can be under half the real one."]}, "run_times": {"this_property": ["Our DFT code, r²SCAN single point, 2 runs (8 atoms): 12 s (48 k-points) and 27 s (200 k-points) on 4 vCPUs.", "Our DFT code, r²SCAN single point with band energies, 2 runs (8 atoms, 128 k-points): 17 s (bands at 5 k-points) and 34 s (bands at 194 k-points) on 4 vCPUs (Intel Xeon 6975P-C).", "Our DFT code, HSE06 single point (8 atoms, 75 k-points): 68 s on 16 vCPUs (AMD EPYC).", "Our DFT code, r²SCAN single point with band energies (8 atoms, 5×5×5 k-mesh, bands at 4 k-points): 10 s on 4 vCPUs (Intel Xeon 6975P-C).", "Our DFT code, r²SCAN DFPT Γ-point phonons, permittivity and Born charges with their ground state (8 atoms, 200 k-points, further k-points of its own for the field's response): 20 min on 4 vCPUs (Intel Xeon Platinum 8259CL).", "pydefect, finite-size charge corrections, 14 runs: 2 to 4 s each on 4 vCPUs (AMD EPYC), summing to 42 s.", "Its runs, timed or not, include those on the perfect crystal, and any on an element, but not those behind its hull of competing phases."]}}